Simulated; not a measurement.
{"formula": "GaI2Cl", "space_group": "P-1", "property": "spin–orbit splittings at the band edges", "method": {"name": "r²SCAN with spin–orbit coupling", "program": "dft", "known_error": "In our tests on 11 semiconductors with no atom heavier than tellurium, r²SCAN's split-off energies were typically 5% under the measured ones (in Carrier and Wei, arXiv:cond-mat/0403409), while its gaps are usually too narrow, and its spin splittings have had only one test against measurement (Sakano et al., arXiv:1205.3005)."}, "notes": ["The bands, and so the gap, were made self-consistent with spin–orbit coupling, with no atom moved.", "The crystal has an inversion, which with time reversal keeps every level twofold, so no band's spins are split.", "The remaining notes are on the crystal's structure and ground state.", "In a crystal of molecules, the gap in r²SCAN+rVV10 was typically 35 to 45% narrower than by G₀W₀ in our tests.", "With spin–orbit coupling a gap in r²SCAN+rVV10 is usually too narrow, so it needn't be nearer the real one than the gap without."], "caution": "The crystal's structure or ground state is in some doubt; see the notes after the results.", "values": {"r²SCAN_gap_without_the_coupling_eV": 2.53, "r²SCAN_gap_with_the_coupling_eV": 2.37, "valence_top_at": "Γ", "conduction_bottom_at": "Γ", "valence_spin_splitting_meV": 0, "valence_spin_splitting_coefficient_α_eV_Å": 0, "conduction_spin_splitting_meV": 0, "conduction_spin_splitting_coefficient_α_eV_Å": 0}, "structure": {"cell": {"a": 7.324, "b": 7.965, "c": 7.396, "alpha": 59.33, "beta": 60.49, "gamma": 56.86}, "sites": [["Ga", "2i", 0.0186, 0.3602, 0.3591], ["I", "2i", 0.1499, 0.6699, 0.2169], ["I", "2i", 0.339, 0.0231, 0.3073], ["Cl", "2i", 0.2626, 0.5049, 0.7626]], "relaxed_in": "r²SCAN+rVV10", "starting_structure": "a calculated one from the Open Quantum Materials Database"}, "ground_state": {"method": "r²SCAN+rVV10", "program": "dft", "energy_above_hull_meV_per_atom": 9, "magnetic_order": "none"}, "notes_on_the_results": {"notes": ["Without the coupling, neither edge is a threefold level that lies clear of the other bands, so no split-off energy is given.", "The remaining notes are on the crystal's structure and ground state.", "The crystal's relaxation moved far from the starting structure."]}, "run_times": {"this_property": ["r²SCAN single point, 2 runs (8 atoms): 4 s (36 k-points) and 9 s (5×5×5 k-mesh) on 4 vCPUs (AMD EPYC).", "r²SCAN single point with band energies (8 atoms, 36 k-points, bands at 155 k-points): 13 s on 16 vCPUs (Intel Xeon).", "r²SCAN single point with band energies, 2 runs (8 atoms, 36 k-points): 5 s (bands at 15 k-points) and 9 s (bands at 46 k-points) on 4 vCPUs (AMD EPYC).", "r²SCAN+SOC single point with band energies (8 atoms, 36 k-points, with a search for the band edges over many further k-points): 11 s on 16 vCPUs (Intel Xeon).", "Together these used 8.2 vCPU-minutes."]}}